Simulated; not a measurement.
{"formula": "Y3Co", "space_group": "Pnma", "property": "orbital make-up of the electronic states", "method": {"name": "r²SCAN, with Löwdin's projections of the states", "program": "our DFT code", "known_error": "In our tests on 61 crystals, our DFT code and VASP agreed within 0.05 eV on a centre and 1 point on a share nine times in ten, but another choice of orbitals often changes a share by 10 to 60% of itself, and typically moves a centre by 0.1 eV, or by 0.3 for an early metal's d and 0.7 for a metal's p."}, "notes": ["Our DFT code projects the states on free atoms' orbitals, made orthogonal by Löwdin's method, and our own script averages over energy, so counts and shares are approximate.", "A shell's centre is the mean energy of the middle 80% of its filled states, over all its element's atoms, and its marks are the means around their 10% and 90% points. Its count includes its share of the bonds, so a formally empty shell has one too.", "Energies are from the Fermi level, and states are counted down to −12 eV, or −17 for Y 4d. A shell may have gaps between its marks, so its centre is a mean and needn't be a level. Weight in a distant band can pull a mark far out, and the centre too.", "Densities of states are of both spins, and are converged to about 5%, except beside narrow peaks and in dips. Those at the Fermi level are averaged over about 0.1 eV, so beside a steep edge they take in its tail.", "The rest of the states lies in shells that aren't named, such as most elements' outer s, or in no orbital, as between the atoms. Most metals' empty p shells aren't projected on, so their neighbours' counts and shares take in part of that weight.", "The d shell of Y is wide enough to take in part of the neighbours' states, so its weight in the filled states and at the Fermi level can be too high.", "The remaining notes are on the crystal's structure and ground state.", "r²SCAN puts the magnetic metals Cr, Fe and Co too low in energy beside many of their compounds, so one that has been made can seem unstable, most of all where that element is among its competing phases.", "r²SCAN can give a metal moments that are too large, or that the real one lacks, and can choose the wrong order."], "caution": "The crystal's structure or ground state is in some doubt; see the notes after the results.", "structure": {"cell": {"a": 6.993, "b": 9.518, "c": 6.349}, "sites": [["Y", "4c", 0.0449, 0.25, 0.1394], ["Y", "8d", 0.1746, 0.0687, 0.6781], ["Co", "4c", 0.388, 0.25, 0.9569]], "relaxed_in": "r²SCAN", "starting_structure": "a calculated one from the Materials Project"}, "values": {"filled_shells": {"Y 4d": {"electrons_per_atom": 2.1, "centre_eV": -1.31, "lower_mark_eV": -2.6, "upper_mark_eV": -0.2}, "Co 3d": {"electrons_per_atom": 7.9, "centre_eV": -1.68, "lower_mark_eV": -2.4, "upper_mark_eV": -0.8}}, "states_at_the_fermi_level_per_eV_per_atom": 0.98, "mean_states_per_eV_per_atom_in_ranges_from_the_fermi_level": {"−1.5 to 0 eV": 1.31, "−0.3 to 0 eV": 1.0, "0 to 0.3 eV": 0.96, "0 to 1.5 eV": 1.19}, "shares_at_the_fermi_level_percent": {"Y 4d": 72, "Co 3d": 14, "the rest": 15}, "states_at_the_fermi_level_per_eV_per_atom_of_its_element": {"Y 4d": 0.94, "Co 3d": 0.54}}, "ground_state": {"method": "r²SCAN", "program": "our DFT code", "energy_above_hull_meV_per_atom": 28, "magnetic_order": "antiferromagnetic"}, "notes_on_the_results": {"notes": ["Within 1.5 eV of the Fermi level the density of states, per eV and atom and averaged over about 0.1 eV, is highest (2.10) at −1.25 eV. It stays above half of that from −2.58 to −0.83 eV. Within 1.5 eV of the Fermi level it is lowest (0.87) at −0.75 eV.", "The remaining notes are on the crystal's structure and ground state.", "Another structure of this formula, one from the Materials Project in space group P2_12_12_1, lies 8 meV per atom below the crystal."]}, "run_times": {"this_property": ["Our DFT code, r²SCAN single point with density of states, 2 runs (16 atoms, 120 k-points, 770-point k-mesh for the density of states, spin-polarised): 4.3 to 4.8 min each on 16 vCPUs (AMD EPYC)."]}}